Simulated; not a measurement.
{"formula": "Mg15Ag", "space_group": "P-6m2", "property": "optical response and colour of a metal", "method": {"name": "r²SCAN", "program": "dft", "known_error": "In our tests on 21 metals, its reflectance near 633 nm missed the measured one by 4 percentage points in the median, but by 19 to 28 in copper, TiN and AuAl₂, and in an earlier test by 38 in VN."}, "notes": ["The spectrum is that of independent particles, without local fields or spin–orbit coupling. The free electrons' damping isn't calculated, but taken as 0.1 eV. The transitions between bands are smeared by 0.1 eV, and their lifetimes, which would smooth peaks and dips, are left out.", "A reflectance is a flat surface's at normal incidence, and the colour is that of its mirror reflection in daylight. They and ε are means over polarisations. The film is free-standing and has that mean ε, and the sunlight is AM1.5G. The sphere is far smaller than the wavelength, and a value for a range is a mean over photon energy.", "The lowest plasmon is taken as the first energy at which ε₁ rises through zero with an ε₂ under 2, or under 5 if that zero is sharp. The strongest peak of energy loss can lie far higher. Over 8 eV ε₁ often grazes zero, so the plasmon can be many eV wide, and another zero could have counted. Its energy hasn't been tested against measurement."], "structure": {"cell": {"a": 6.301, "c": 10.164}, "sites": [["Mg", "1a", 0, 0, 0], ["Mg", "2h", "1/3", "2/3", 0.2465], ["Mg", "3j", 0.5013, 0.4987, 0], ["Mg", "3k", 0.498, 0.502, 0.5], ["Mg", "6n", 0.8355, 0.1645, 0.2564], ["Ag", "1b", 0, 0, 0.5]], "relaxed_in": "r²SCAN", "starting_structure": "a calculated one, made by putting other elements into a structure from the Materials Project or the Crystallography Open Database and relaxing it with the learned potential PET-OMat"}, "values": {"unscreened_plasma_energy_of_free_electrons_eV": 6.0, "least_unscreened_plasma_energy_over_polarisations_eV": 5.89, "polarisation_of_plasmon_and_onset": "none, as they are those of the mean ε", "lowest_plasmon_eV": 10.76, "interband_onset_eV": null, "reflectance_percent": {"450 nm": 91, "550 nm": 91, "633 nm": 91, "650 nm": 91}, "permittivity_at_633_nm": {"ε1": -34, "ε2": 10}, "interband_ε2": {"0.5 eV": 27, "0.75 eV": 55, "1 eV": 149, "1.25 eV": 65, "1.5 eV": 29, "2 eV": 9.1, "3 eV": 2.5, "5 eV": 0.49}, "plasmonic_quality_−ε1/ε2_at_633_nm": 3.3, "colour_CIELAB": {"L*": 96, "a*": 0, "b*": 0, "C*": 0}, "sunlight_absorbed_by_an_opaque_piece_percent": 12, "daylight_through_a_10_nm_film_percent": 23, "width_of_hyperbolic_range_eV": 0.0, "absorption_of_a_small_sphere_in_water_um2_per_um3": {"400 to 700 nm": 4.5, "700 to 1350 nm": 1.0}, "mean_interband_ε2_from_800_to_2500_nm": 71}, "ground_state": {"method": "r²SCAN", "program": "dft", "energy_above_hull_meV_per_atom": 17, "magnetic_order": "none"}, "notes_on_the_results": {"notes": ["The free electrons' plasma energy is 6.00 eV (5.9 across c and 6.2 along c). The mean ε₁ first rises through zero at 0.71 eV, but with an ε₂ of 52 that is too damped to count as a plasmon. The lowest zero that is sharp, or has little loss, is the plasmon at 10.76 eV.", "Up to 8 eV, the mean ε₂ of the transitions between bands has a local peak of 149 at 1.0 eV. It is already over 1 at 0.3 eV, the lowest energy that is looked at, so no onset is given. But it falls under 1 higher up. Counting only energies below 5 eV, it stays there longest from 3.93 eV, and that stretch lasts up to 20 eV, as far as is looked. A clear window, in which it stays under 1 just above the plasmon, is looked for only where the plasmon lies under 5 eV.", "The absorption of a small sphere of it in water has no strong, clear peak between 0.5 and 5 eV, but rises to 788 μm² per μm³ by 5 eV. The sphere's plasmon needs ε₁ near −3.5 and a small ε₂.", "From 0.83 eV to 0.96 eV, ε₁ is negative for one polarisation and positive for another. But to count as hyperbolic it has to be larger in size than ε₂ in both, and no such range is 0.05 eV wide. Within that stretch it comes nearest at 0.92 eV, where ε is 28 + 145i across c and −24 + 137i along c."]}, "run_times": {"this_property": ["r²SCAN single point with independent-particle optics (16 atoms, 245 k-points, 191 bands, k·p interpolation between the k-points): 2.7 min on 4 vCPUs (AMD EPYC)."]}}